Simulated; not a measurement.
{"formula": "Y5Rh4Pt", "space_group": "P4/mmm", "property": "electric field gradients and quadrupole couplings", "method": {"name": "r²SCAN", "program": "dft", "known_error": "These runs use's own PAW data, which differ from the ground state's."}, "notes": ["The gradients are for atoms at rest. Vzz is the tensor's principal value of largest size. A site's number counts its element's sites in the structure's order.", "Spin–orbit coupling is left out, which can move the gradients at and beside Pt. In our tests it moved some heavy elements' by next to nothing, and Bi's in Bi₂Se₃ by over half.", "We haven't compared a gradient at Pt with measurement, so the known error doesn't cover it."], "caution": "Some of these results are doubtful; see the notes after them.", "structure": {"cell": {"a": 3.421, "c": 17.235}, "sites": [["Y", "1a", 0, 0, 0], ["Y", "2g", 0, 0, 0.199], ["Y", "2g", 0, 0, 0.3979], ["Rh", "2h", 0.5, 0.5, 0.0997], ["Rh", "2h", 0.5, 0.5, 0.299], ["Pt", "1d", 0.5, 0.5, 0.5]], "relaxed_in": "r²SCAN", "starting_structure": "a calculated one from the Alexandria database"}, "values": {"sites": {"Y1": {"Vzz_1e21_V_per_m2": -0.93, "asymmetry": 0.0}, "Y2": {"Vzz_1e21_V_per_m2": -0.86, "asymmetry": 0.0}, "Y3": {"Vzz_1e21_V_per_m2": -0.18, "asymmetry": 0.0}, "Rh1": {"Vzz_1e21_V_per_m2": 0.6, "asymmetry": 0.0}, "Rh2": {"Vzz_1e21_V_per_m2": 0.29, "asymmetry": 0.0}, "Pt": {"Vzz_1e21_V_per_m2": -3.13, "asymmetry": 0.0, "Vzz_axis": "along c"}}}, "ground_state": {"method": "r²SCAN", "program": "dft", "energy_above_hull_meV_per_atom": 17, "magnetic_order": "none"}, "notes_on_the_results": {"notes": ["At Pt, a coarser mesh of k-points changes the gradient by 9%.", "By Löwdin's projections in the DFT code, Pt's d orbitals hold 9.05 electrons, and dxy + dx²−y² − (dxz + dyz)/2 − dz² is +0.03, with z along the axis of Vzz. These counts move charge from anions to cations, so they compare only between sites with like neighbours, and to about 0.03 electron. A positive imbalance makes Vzz more positive, but uneven p orbitals, which aren't counted, often outweigh it.", "The gradient at Pt is what is left of large parts that cancel.", "At Y1, Y2, Y3, Rh1 and Rh2, a coarser mesh of k-points may change the gradient by up to a quarter, or by 0.04 × 10²¹ V/m² where it is small."]}, "run_times": {"this_property": ["r²SCAN single point with electric field gradients (10 atoms, 1,944 k-points): 2.1 min on 4 vCPUs (Intel Xeon).", "r²SCAN single point with electric field gradients on a coarser k-mesh as a check (10 atoms, 1,014 k-points): 64 s on 4 vCPUs (Intel Xeon).", "r²SCAN single point (10 atoms, 400 k-points): 31 s on 4 vCPUs (AMD EPYC).", "Together these used 15 vCPU-minutes."]}}